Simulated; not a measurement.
{"material": "amorphous Ta₀.₈Hf₀.₂O₂.₀₆N₀.₂₃ on GaN", "family": "amorphous insulators on GaN and silicon carbide", "design": {"channel": "GaN", "host": "Ta", "guest": "Hf", "share": 0.2, "nitrogen": 0.1}, "what": "one periodic stack of amorphous Ta₀.₈Hf₀.₂O₂.₀₆N₀.₂₃ and GaN(0001), with two interfaces", "formula": "Ga120Hf6Ta24H18N128O69", "method": "Quenched from the melt with the learned potential PET-MAD, and partly relaxed in r²SCAN with the channel's inner planes held. The barriers use this stack's line-up, HSE06 edges for the channel, and dielectric-dependent PBE0 edges for the vibrating glass. The channel is two mirrored halves, whose backs are capped with hydrogen and face each other across a gap.", "check_against_measurements": {"summary": "Barriers for holes were compared with 18 photoemission values from three groups, mostly of simple oxides on GaN. A change of insulator within one group's values was 0.63 eV off, against 1.03 eV for predicting no change, but among the metal oxides alone it was hardly better than predicting no change. Barriers for electrons failed the same check (1.6 eV off, no better than no change), and oxynitrides, the interface's own dipole and the other properties are unchecked.", "properties": {"barrier for holes": {"bar": "missed, with an error in a change of 0.63 eV, where 0.5 was allowed and predicting no change gives 1.03", "least_change_taken_as_resolved": "0.65 eV"}}, "failed": {"barrier for electrons": "an error in a change of 1.63 eV, against a bar of 0.50 and 1.60 for predicting no change"}}, "known_limit": "Against 12 measured cases on GaN and SiC, ten of this method's conduction edges were within about 0.8 eV, as often high as low. MgO's was about 3 eV too low, and that of an oxide of Al and Ti 1.5 eV too high. So a change in the barrier for electrons between insulators was no better than predicting none.", "caveats": ["By our own rule, a cell is partly crystallised if its cations' strongest Bragg peak is over half a perfect crystal's. Glassy ones have 0.15 to 0.4 of it, and some lie between.", "The hybrid's gaps of these glasses can miss those of real films by about 2 eV either way. Silica's is 9.9 eV against a measured 8.9 (Afanas'ev and Stesmans, 2000), and MgO's barriers on GaN are 2.3 eV for holes and 0.1 for electrons, against a measured 1.2 and 2.8 (Supardan and colleagues, 2019)."], "against_photoemission": "This very pair wasn't compared. In the check's Ta₂O₅ on GaN, the insulator's conduction edge over the channel's valence edge is 0.78 eV above one group's measured value, and the barrier for holes is 0.44 eV above one group's measured value. Nitrogen moves the valence edge, and this design may miss by another amount.", "quench_ps": 13.8, "partly_crystallised": false, "strongest_bragg_peak_of_the_cations": 0.228, "barriers_ev": {"electrons": 1.341, "holes": 0.565}, "r2scan_gap_at_one_k_point_ev": 2.374, "largest_force_left_ev_angstrom": 0.507, "structure_from_learned_potential": {"lattice_angstrom": [[9.567, 5.524, 0.0], [-9.567, 5.524, 0.0], [0.0, 0.0, 44.321]], "sites_fractional": [["Ga", 0.0006, 0.5063, 0.6343], ["Ga", 0.166, 0.8391, 0.6307], ["Ga", 0.9962, 0.9986, 0.6327], ["Ga", 0.1625, 0.3324, 0.6345], ["Ga", 0.3332, 0.6663, 0.6335], ["Ga", 0.3317, 0.1686, 0.6314], ["Ga", 0.4981, 0.4972, 0.6337], ["Ga", 0.6636, 0.8313, 0.6332], ["Ga", 0.4888, 0.9892, 0.6319], ["Ga", 0.6651, 0.3326, 0.6327], ["Ga", 0.8312, 0.6658, 0.631], ["Ga", 0.8322, 0.1664, 0.6343], ["N", 0.1682, 0.6702, 0.6191], ["N", 0.3312, 0.0039, 0.6172], ["N", 0.1633, 0.1663, 0.6189], ["N", 0.33, 0.4952, 0.6191], ["N", 0.4985, 0.8295, 0.6175], ["N", 0.5001, 0.3333, 0.6184], ["N", 0.6641, 0.6648, 0.6184], ["N", 0.8292, 1.0, 0.6191], ["N", 0.6609, 0.1611, 0.6208], ["N", 0.8323, 0.4985, 0.6182], ["N", 0.9945, 0.8333, 0.6173], ["N", 0.9971, 0.3366, 0.62], ["Ga", 0.1672, 0.6667, 0.5747], ["Ga", 0.3332, 0.0007, 0.5736], ["Ga", 0.166, 0.1669, 0.5746], ["Ga", 0.3329, 0.499, 0.575], ["Ga", 0.4998, 0.8323, 0.5741], ["Ga", 0.5003, 0.3339, 0.5743], ["Ga", 0.666, 0.6665, 0.5744], ["Ga", 0.8324, 0.9998, 0.5748], ["Ga", 0.6662, 0.1658, 0.5752], ["Ga", 0.8338, 0.4998, 0.5743], ["Ga", 0.9989, 0.8336, 0.5737], ["Ga", 1.0, 0.3341, 0.5752], ["N", 0.0, 0.5, 0.56], ["N", 0.1667, 0.8333, 0.56], ["N", 0.0, 0.0, 0.56], ["N", 0.1667, 0.3333, 0.56], ["N", 0.3333, 0.6667, 0.56], ["N", 0.3333, 0.1667, 0.56], ["N", 0.5, 0.5, 0.56], ["N", 0.6667, 0.8333, 0.56], ["N", 0.5, 0.0, 0.56], ["N", 0.6667, 0.3333, 0.56], ["N", 0.8333, 0.6667, 0.56], ["N", 0.8333, 0.1667, 0.56], ["Ga", 0.0, 0.5, 0.5159], ["Ga", 0.1667, 0.8333, 0.5159], ["Ga", 0.0, 0.0, 0.5159], ["Ga", 0.1667, 0.3333, 0.5159], ["Ga", 0.3333, 0.6667, 0.5159], ["Ga", 0.3333, 0.1667, 0.5159], ["Ga", 0.5, 0.5, 0.5159], ["Ga", 0.6667, 0.8333, 0.5159], ["Ga", 0.5, 0.0, 0.5159], ["Ga", 0.6667, 0.3333, 0.5159], ["Ga", 0.8333, 0.6667, 0.5159], ["Ga", 0.8333, 0.1667, 0.5159], ["N", 0.1667, 0.6667, 0.5014], ["N", 0.3333, 1.0, 0.5014], ["N", 0.1667, 0.1667, 0.5014], ["N", 0.3333, 0.5, 0.5014], ["N", 0.5, 0.8333, 0.5014], ["N", 0.5, 0.3333, 0.5014], ["N", 0.6667, 0.6667, 0.5014], ["N", 0.8333, 1.0, 0.5014], ["N", 0.6667, 0.1667, 0.5014], ["N", 0.8333, 0.5, 0.5014], ["N", 0.0, 0.8333, 0.5014], ["N", 1.0, 0.3333, 0.5014], ["Ga", 0.1667, 0.6667, 0.4573], ["Ga", 0.3333, 1.0, 0.4573], ["Ga", 0.1667, 0.1667, 0.4573], ["Ga", 0.3333, 0.5, 0.4573], ["Ga", 0.5, 0.8333, 0.4573], ["Ga", 0.5, 0.3333, 0.4573], ["Ga", 0.6667, 0.6667, 0.4573], ["Ga", 0.8333, 1.0, 0.4573], ["Ga", 0.6667, 0.1667, 0.4573], ["Ga", 0.8333, 0.5, 0.4573], ["Ga", 0.0, 0.8333, 0.4573], ["Ga", 1.0, 0.3333, 0.4573], ["N", 0.0, 0.5, 0.4428], ["N", 0.1667, 0.8333, 0.4428], ["N", 0.0, 0.0, 0.4428], ["N", 0.1667, 0.3333, 0.4428], ["N", 0.3333, 0.6667, 0.4428], ["N", 0.3333, 0.1667, 0.4428], ["N", 0.5, 0.5, 0.4428], ["N", 0.6667, 0.8333, 0.4428], ["N", 0.5, 0.0, 0.4428], ["N", 0.6667, 0.3333, 0.4428], ["N", 0.8333, 0.6667, 0.4428], ["N", 0.8333, 0.1667, 0.4428], ["Ga", 0.0, 0.5, 0.3987], ["Ga", 0.1667, 0.8333, 0.3987], ["Ga", 0.0, 0.0, 0.3987], ["Ga", 0.1667, 0.3333, 0.3987], ["Ga", 0.3333, 0.6667, 0.3987], ["Ga", 0.3333, 0.1667, 0.3987], ["Ga", 0.5, 0.5, 0.3987], ["Ga", 0.6667, 0.8333, 0.3987], ["Ga", 0.5, 0.0, 0.3987], ["Ga", 0.6667, 0.3333, 0.3987], ["Ga", 0.8333, 0.6667, 0.3987], ["Ga", 0.8333, 0.1667, 0.3987], ["N", 0.1667, 0.6667, 0.3842], ["N", 0.3333, 1.0, 0.3842], ["N", 0.1667, 0.1667, 0.3842], ["N", 0.3333, 0.5, 0.3842], ["N", 0.5, 0.8333, 0.3842], ["N", 0.5, 0.3333, 0.3842], ["N", 0.6667, 0.6667, 0.3842], ["N", 0.8333, 1.0, 0.3842], ["N", 0.6667, 0.1667, 0.3842], ["N", 0.8333, 0.5, 0.3842], ["N", 0.0, 0.8333, 0.3842], ["N", 1.0, 0.3333, 0.3842], ["H", 0.3333, 1.0, 0.3612], ["H", 0.1667, 0.1667, 0.3612], ["H", 0.3333, 0.5, 0.3612], ["H", 0.5, 0.8333, 0.3612], ["H", 0.6667, 0.6667, 0.3612], ["H", 0.6667, 0.1667, 0.3612], ["H", 0.8333, 0.5, 0.3612], ["H", 0.0, 0.8333, 0.3612], ["H", 1.0, 0.3333, 0.3612], ["Ga", 0.0007, 0.4992, 0.0007], ["Ga", 0.1712, 0.8352, 0.999], ["Ga", 0.0035, 0.9998, 0.0003], ["Ga", 0.1677, 0.3346, 0.9994], ["Ga", 0.3316, 0.6657, 0.9999], ["Ga", 0.3365, 0.1714, 0.0012], ["Ga", 0.502, 0.4982, 0.0013], ["Ga", 0.6728, 0.8327, 0.9998], ["Ga", 0.5027, 0.0004, 0.9994], ["Ga", 0.67, 0.3391, 0.0001], ["Ga", 0.8376, 0.6664, 0.9998], ["Ga", 0.8329, 0.1651, 0.9999], ["N", 0.1678, 0.6687, 0.0146], ["N", 0.3374, 0.0022, 0.0139], ["N", 0.1668, 0.1679, 0.0148], ["N", 0.3345, 0.5021, 0.0145], ["N", 0.5038, 0.8327, 0.0132], ["N", 0.5024, 0.333, 0.0158], ["N", 0.6702, 0.6663, 0.014], ["N", 0.8365, 0.9999, 0.0145], ["N", 0.6667, 0.1678, 0.0135], ["N", 0.837, 0.5033, 0.0158], ["N", 0.0044, 0.8331, 0.0142], ["N", 0.9996, 0.3305, 0.0146], ["Ga", 0.1666, 0.6671, 0.0585], ["Ga", 0.3339, 0.0002, 0.0583], ["Ga", 0.1664, 0.167, 0.0586], ["Ga", 0.3331, 0.5002, 0.0584], ["Ga", 0.5006, 0.8332, 0.058], ["Ga", 0.5006, 0.3331, 0.0591], ["Ga", 0.6675, 0.6666, 0.0584], ["Ga", 0.8341, 0.0002, 0.0585], ["Ga", 0.6667, 0.1671, 0.0581], ["Ga", 0.834, 0.5007, 0.0589], ["Ga", 0.0008, 0.833, 0.0583], ["Ga", 0.0, 0.3328, 0.0584], ["N", 0.0, 0.5, 0.073], ["N", 0.1667, 0.8333, 0.073], ["N", 0.0, 0.0, 0.073], ["N", 0.1667, 0.3333, 0.073], ["N", 0.3333, 0.6667, 0.073], ["N", 0.3333, 0.1667, 0.073], ["N", 0.5, 0.5, 0.073], ["N", 0.6667, 0.8333, 0.073], ["N", 0.5, 0.0, 0.073], ["N", 0.6667, 0.3333, 0.073], ["N", 0.8333, 0.6667, 0.073], ["N", 0.8333, 0.1667, 0.073], ["Ga", 0.0, 0.5, 0.1172], ["Ga", 0.1667, 0.8333, 0.1172], ["Ga", 0.0, 0.0, 0.1172], ["Ga", 0.1667, 0.3333, 0.1172], ["Ga", 0.3333, 0.6667, 0.1172], ["Ga", 0.3333, 0.1667, 0.1172], ["Ga", 0.5, 0.5, 0.1172], ["Ga", 0.6667, 0.8333, 0.1172], ["Ga", 0.5, 0.0, 0.1172], ["Ga", 0.6667, 0.3333, 0.1172], ["Ga", 0.8333, 0.6667, 0.1172], ["Ga", 0.8333, 0.1667, 0.1172], ["N", 0.1667, 0.6667, 0.1316], ["N", 0.3333, 1.0, 0.1316], ["N", 0.1667, 0.1667, 0.1316], ["N", 0.3333, 0.5, 0.1316], ["N", 0.5, 0.8333, 0.1316], ["N", 0.5, 0.3333, 0.1316], ["N", 0.6667, 0.6667, 0.1316], ["N", 0.8333, 1.0, 0.1316], ["N", 0.6667, 0.1667, 0.1316], ["N", 0.8333, 0.5, 0.1316], ["N", 0.0, 0.8333, 0.1316], ["N", 1.0, 0.3333, 0.1316], ["Ga", 0.1667, 0.6667, 0.1758], ["Ga", 0.3333, 1.0, 0.1758], ["Ga", 0.1667, 0.1667, 0.1758], ["Ga", 0.3333, 0.5, 0.1758], ["Ga", 0.5, 0.8333, 0.1758], ["Ga", 0.5, 0.3333, 0.1758], ["Ga", 0.6667, 0.6667, 0.1758], ["Ga", 0.8333, 1.0, 0.1758], ["Ga", 0.6667, 0.1667, 0.1758], ["Ga", 0.8333, 0.5, 0.1758], ["Ga", 0.0, 0.8333, 0.1758], ["Ga", 1.0, 0.3333, 0.1758], ["N", 0.0, 0.5, 0.1902], ["N", 0.1667, 0.8333, 0.1902], ["N", 0.0, 0.0, 0.1902], ["N", 0.1667, 0.3333, 0.1902], ["N", 0.3333, 0.6667, 0.1902], ["N", 0.3333, 0.1667, 0.1902], ["N", 0.5, 0.5, 0.1902], ["N", 0.6667, 0.8333, 0.1902], ["N", 0.5, 0.0, 0.1902], ["N", 0.6667, 0.3333, 0.1902], ["N", 0.8333, 0.6667, 0.1902], ["N", 0.8333, 0.1667, 0.1902], ["Ga", 0.0, 0.5, 0.2344], ["Ga", 0.1667, 0.8333, 0.2344], ["Ga", 0.0, 0.0, 0.2344], ["Ga", 0.1667, 0.3333, 0.2344], ["Ga", 0.3333, 0.6667, 0.2344], ["Ga", 0.3333, 0.1667, 0.2344], ["Ga", 0.5, 0.5, 0.2344], ["Ga", 0.6667, 0.8333, 0.2344], ["Ga", 0.5, 0.0, 0.2344], ["Ga", 0.6667, 0.3333, 0.2344], ["Ga", 0.8333, 0.6667, 0.2344], ["Ga", 0.8333, 0.1667, 0.2344], ["N", 0.1667, 0.6667, 0.2488], ["N", 0.3333, 1.0, 0.2488], ["N", 0.1667, 0.1667, 0.2488], ["N", 0.3333, 0.5, 0.2488], ["N", 0.5, 0.8333, 0.2488], ["N", 0.5, 0.3333, 0.2488], ["N", 0.6667, 0.6667, 0.2488], ["N", 0.8333, 1.0, 0.2488], ["N", 0.6667, 0.1667, 0.2488], ["N", 0.8333, 0.5, 0.2488], ["N", 0.0, 0.8333, 0.2488], ["N", 1.0, 0.3333, 0.2488], ["H", 0.3333, 1.0, 0.2719], ["H", 0.1667, 0.1667, 0.2719], ["H", 0.3333, 0.5, 0.2719], ["H", 0.5, 0.8333, 0.2719], ["H", 0.6667, 0.6667, 0.2719], ["H", 0.6667, 0.1667, 0.2719], ["H", 0.8333, 0.5, 0.2719], ["H", 0.0, 0.8333, 0.2719], ["H", 1.0, 0.3333, 0.2719], ["O", 0.3322, 0.0334, 0.7272], ["O", 0.9836, 0.6282, 0.9044], ["O", 0.4915, 0.8198, 0.7247], ["Ta", 0.3269, 0.9534, 0.8613], ["O", 0.2882, 0.7529, 0.889], ["O", 0.9935, 0.2048, 0.9047], ["O", 0.084, 0.579, 0.7608], ["O", 0.2562, 0.2092, 0.9074], ["O", 0.6866, 0.356, 0.6748], ["O", 0.0866, 0.5236, 0.8207], ["O", 0.0936, 0.2403, 0.8497], ["Ta", 0.9184, 0.5867, 0.7595], ["O", 0.8694, 0.9724, 0.7306], ["N", 0.7861, 0.4434, 0.7281], ["Ta", 0.8507, 0.5032, 0.9354], ["O", 0.8214, 0.3664, 0.7865], ["Hf", 0.0714, 0.5873, 0.8682], ["Ta", 0.452, 0.3105, 0.8323], ["O", 0.0119, 0.5543, 0.6753], ["O", 0.7438, 0.6935, 0.9021], ["O", 0.8332, 0.6517, 0.6741], ["O", 0.166, 0.1789, 0.724], ["Ta", 0.0314, 0.3661, 0.9309], ["O", 0.7971, 0.9566, 0.9074], ["Ta", 0.6857, 0.5164, 0.6983], ["Ta", 0.3414, 0.8293, 0.9323], ["N", 0.943, 0.7387, 0.7333], ["O", 0.313, 0.9777, 0.9059], ["O", 0.3172, 0.3509, 0.8132], ["Ta", 0.3359, 0.368, 0.935], ["N", 0.9922, 0.4879, 0.9589], ["O", 0.6738, 0.6583, 0.723], ["Ta", 0.9649, 0.806, 0.8257], ["O", 0.052, 0.9718, 0.8473], ["O", 0.763, 0.0523, 0.7947], ["Ta", 0.1877, 0.6901, 0.7982], ["O", 0.908, 0.2304, 0.732], ["O", 0.4009, 0.5166, 0.9072], ["Ta", 0.7035, 0.866, 0.8213], ["O", 0.261, 0.5339, 0.8544], ["Hf", 0.4177, 0.6647, 0.88], ["O", 0.0117, 0.945, 0.9039], ["Ta", 0.3369, 0.1928, 0.7141], ["O", 0.4854, 0.4721, 0.9609], ["O", 0.5087, 0.8238, 0.9148], ["O", 0.4054, 0.5672, 0.7354], ["Ta", 0.4048, 0.916, 0.7078], ["O", 0.826, 0.0186, 0.8498], ["O", 0.342, 0.1808, 0.6735], ["O", 0.9171, 0.3865, 0.8611], ["O", 0.3204, 0.1853, 0.9601], ["O", 0.7065, 0.4334, 0.8989], ["Hf", 0.1909, 0.0332, 0.9315], ["O", 0.2139, 0.7641, 0.7146], ["O", 0.6388, 0.35, 0.8447], ["Ta", 0.6781, 0.0028, 0.93], ["O", 0.3446, 0.625, 0.6738], ["O", 0.4942, 0.2683, 0.7926], ["O", 0.8469, 0.1801, 0.6769], ["O", 0.121, 0.862, 0.6703], ["Ta", 0.9808, 0.0778, 0.8748], ["Hf", 0.7488, 0.2502, 0.7063], ["Ta", 0.8117, 0.8128, 0.7513], ["O", 0.0361, 0.294, 0.7912], ["O", 0.5136, 0.4839, 0.8538], ["O", 0.8072, 0.1353, 0.9584], ["O", 0.0279, 0.7283, 0.7919], ["O", 0.9148, 0.6341, 0.8485], ["O", 0.5666, 0.0912, 0.6986], ["Ta", 0.6446, 0.3416, 0.7652], ["O", 0.7092, 0.8438, 0.9577], ["Hf", 0.7332, 0.2863, 0.8772], ["O", 0.9127, 0.8768, 0.7884], ["Hf", 0.7163, 0.5702, 0.866], ["N", 0.7729, 0.75, 0.8363], ["O", 0.5139, 0.3364, 0.7305], ["Ta", 0.9993, 0.153, 0.6999], ["N", 0.175, 0.3498, 0.9564], ["O", 0.655, 0.1036, 0.9005], ["O", 0.3584, 0.8158, 0.7762], ["O", 0.2119, 0.8717, 0.9568], ["Ta", 0.4438, 0.7025, 0.7653], ["Ta", 0.8578, 0.2192, 0.7749], ["O", 0.1265, 0.2988, 0.6758], ["O", 0.7373, 0.5367, 0.7788], ["Ta", 0.8445, 0.8304, 0.9312], ["O", 0.5446, 0.7779, 0.8448], ["O", 0.4973, 0.0022, 0.8506], ["O", 0.6951, 0.3884, 0.9607], ["N", 0.5233, 0.5021, 0.677], ["O", 0.9763, 0.0141, 0.674], ["O", 0.3095, 0.6886, 0.9585], ["O", 0.3073, 0.5814, 0.794], ["O", 0.8485, 0.3377, 0.9169], ["O", 0.8537, 0.6805, 0.9564], ["N", 0.1955, 0.7959, 0.8364], ["Ta", 0.4966, 0.6521, 0.6961], ["Ta", 0.0423, 0.7153, 0.6964], ["O", 0.0101, 0.9728, 0.9588], ["O", 0.6339, 0.8063, 0.6742], ["O", 0.6652, 0.1864, 0.7513], ["O", 0.5044, 0.9763, 0.9561], ["O", 0.1349, 0.4987, 0.9039], ["Ta", 0.1769, 0.3941, 0.8232], ["O", 0.3444, 0.1351, 0.8499], ["O", 0.3871, 0.8901, 0.6667], ["N", 0.6332, 0.7749, 0.7786]]}, "structure_after_r2scan": {"lattice_angstrom": [[9.567, 5.524, 0.0], [-9.567, 5.524, 0.0], [0.0, 0.0, 44.321]], "sites_fractional": [["Ga", 0.0046, 0.5081, 0.6347], ["Ga", 0.1691, 0.8407, 0.6307], ["Ga", 0.0004, 0.0015, 0.6329], ["Ga", 0.1667, 0.3346, 0.6342], ["Ga", 0.3376, 0.6675, 0.6337], ["Ga", 0.3361, 0.1705, 0.6321], ["Ga", 0.5033, 0.4997, 0.6348], ["Ga", 0.6677, 0.8338, 0.633], ["Ga", 0.4934, 0.9929, 0.6327], ["Ga", 0.6699, 0.336, 0.6338], ["Ga", 0.8353, 0.6683, 0.6315], ["Ga", 0.8364, 0.1692, 0.6352], ["N", 0.1725, 0.6723, 0.6193], ["N", 0.3349, 0.0055, 0.6175], ["N", 0.168, 0.1686, 0.619], ["N", 0.3349, 0.4975, 0.6194], ["N", 0.5014, 0.8323, 0.6179], ["N", 0.5045, 0.3357, 0.6188], ["N", 0.668, 0.6669, 0.6185], ["N", 0.8334, 0.0031, 0.6192], ["N", 0.6652, 0.1643, 0.6213], ["N", 0.8364, 0.5011, 0.6185], ["N", 0.9979, 0.8358, 0.6174], ["N", 0.0006, 0.3385, 0.62], ["Ga", 0.1676, 0.6669, 0.5748], ["Ga", 0.3338, 0.0011, 0.5739], ["Ga", 0.1668, 0.1671, 0.5748], ["Ga", 0.3337, 0.4993, 0.5752], ["Ga", 0.5001, 0.8327, 0.5744], ["Ga", 0.501, 0.3344, 0.5747], ["Ga", 0.6664, 0.6665, 0.5747], ["Ga", 0.833, 0.0004, 0.575], ["Ga", 0.6666, 0.1662, 0.5755], ["Ga", 0.8341, 0.5001, 0.5746], ["Ga", 0.9991, 0.8338, 0.5739], ["Ga", 0.0002, 0.3343, 0.5754], ["N", 0.0, 0.5, 0.56], ["N", 0.1667, 0.8333, 0.56], ["N", 0.0, 0.0, 0.56], ["N", 0.1667, 0.3333, 0.56], ["N", 0.3333, 0.6667, 0.56], ["N", 0.3333, 0.1667, 0.56], ["N", 0.5, 0.5, 0.56], ["N", 0.6667, 0.8333, 0.56], ["N", 0.5, 0.0, 0.56], ["N", 0.6667, 0.3333, 0.56], ["N", 0.8333, 0.6667, 0.56], ["N", 0.8333, 0.1667, 0.56], ["Ga", 0.0, 0.5, 0.5159], ["Ga", 0.1667, 0.8333, 0.5159], ["Ga", 0.0, 0.0, 0.5159], ["Ga", 0.1667, 0.3333, 0.5159], ["Ga", 0.3333, 0.6667, 0.5159], ["Ga", 0.3333, 0.1667, 0.5159], ["Ga", 0.5, 0.5, 0.5159], ["Ga", 0.6667, 0.8333, 0.5159], ["Ga", 0.5, 0.0, 0.5159], ["Ga", 0.6667, 0.3333, 0.5159], ["Ga", 0.8333, 0.6667, 0.5159], ["Ga", 0.8333, 0.1667, 0.5159], ["N", 0.1667, 0.6667, 0.5014], ["N", 0.3333, 1.0, 0.5014], ["N", 0.1667, 0.1667, 0.5014], ["N", 0.3333, 0.5, 0.5014], ["N", 0.5, 0.8333, 0.5014], ["N", 0.5, 0.3333, 0.5014], ["N", 0.6667, 0.6667, 0.5014], ["N", 0.8333, 1.0, 0.5014], ["N", 0.6667, 0.1667, 0.5014], ["N", 0.8333, 0.5, 0.5014], ["N", 0.0, 0.8333, 0.5014], ["N", 1.0, 0.3333, 0.5014], ["Ga", 0.1667, 0.6667, 0.4573], ["Ga", 0.3333, 1.0, 0.4573], ["Ga", 0.1667, 0.1667, 0.4573], ["Ga", 0.3333, 0.5, 0.4573], ["Ga", 0.5, 0.8333, 0.4573], ["Ga", 0.5, 0.3333, 0.4573], ["Ga", 0.6667, 0.6667, 0.4573], ["Ga", 0.8333, 1.0, 0.4573], ["Ga", 0.6667, 0.1667, 0.4573], ["Ga", 0.8333, 0.5, 0.4573], ["Ga", 0.0, 0.8333, 0.4573], ["Ga", 1.0, 0.3333, 0.4573], ["N", 0.0, 0.5, 0.4428], ["N", 0.1667, 0.8333, 0.4428], ["N", 0.0, 0.0, 0.4428], ["N", 0.1667, 0.3333, 0.4428], ["N", 0.3333, 0.6667, 0.4428], ["N", 0.3333, 0.1667, 0.4428], ["N", 0.5, 0.5, 0.4428], ["N", 0.6667, 0.8333, 0.4428], ["N", 0.5, 0.0, 0.4428], ["N", 0.6667, 0.3333, 0.4428], ["N", 0.8333, 0.6667, 0.4428], ["N", 0.8333, 0.1667, 0.4428], ["Ga", 0.0, 0.5, 0.3987], ["Ga", 0.1667, 0.8333, 0.3987], ["Ga", 0.0, 0.0, 0.3987], ["Ga", 0.1667, 0.3333, 0.3987], ["Ga", 0.3333, 0.6667, 0.3987], ["Ga", 0.3333, 0.1667, 0.3987], ["Ga", 0.5, 0.5, 0.3987], ["Ga", 0.6667, 0.8333, 0.3987], ["Ga", 0.5, 0.0, 0.3987], ["Ga", 0.6667, 0.3333, 0.3987], ["Ga", 0.8333, 0.6667, 0.3987], ["Ga", 0.8333, 0.1667, 0.3987], ["N", 0.1667, 0.6667, 0.3842], ["N", 0.3333, 1.0, 0.3842], ["N", 0.1667, 0.1667, 0.3842], ["N", 0.3333, 0.5, 0.3842], ["N", 0.5, 0.8333, 0.3842], ["N", 0.5, 0.3333, 0.3842], ["N", 0.6667, 0.6667, 0.3842], ["N", 0.8333, 1.0, 0.3842], ["N", 0.6667, 0.1667, 0.3842], ["N", 0.8333, 0.5, 0.3842], ["N", 0.0, 0.8333, 0.3842], ["N", 1.0, 0.3333, 0.3842], ["H", 0.3333, 1.0, 0.3612], ["H", 0.1667, 0.1667, 0.3612], ["H", 0.3333, 0.5, 0.3612], ["H", 0.5, 0.8333, 0.3612], ["H", 0.6667, 0.6667, 0.3612], ["H", 0.6667, 0.1667, 0.3612], ["H", 0.8333, 0.5, 0.3612], ["H", 0.0, 0.8333, 0.3612], ["H", 1.0, 0.3333, 0.3612], ["Ga", 0.9944, 0.4976, 0.9993], ["Ga", 0.167, 0.8321, 0.9982], ["Ga", 0.9979, 0.9958, 0.9997], ["Ga", 0.1619, 0.3319, 0.9992], ["Ga", 0.3278, 0.6627, 0.9998], ["Ga", 0.331, 0.1676, 0.9994], ["Ga", 0.495, 0.4942, 0.0016], ["Ga", 0.6668, 0.83, 0.0005], ["Ga", 0.4978, 0.9957, 0.9989], ["Ga", 0.6627, 0.3328, 0.0013], ["Ga", 0.8308, 0.6636, 0.9986], ["Ga", 0.8296, 0.1628, 0.9992], ["N", 0.1627, 0.6657, 0.0139], ["N", 0.3329, 0.9997, 0.013], ["N", 0.1627, 0.1645, 0.014], ["N", 0.3285, 0.4985, 0.0147], ["N", 0.4984, 0.8295, 0.0137], ["N", 0.4949, 0.3282, 0.0157], ["N", 0.6644, 0.6624, 0.014], ["N", 0.8331, 0.9985, 0.0144], ["N", 0.6632, 0.1632, 0.0135], ["N", 0.8304, 0.5002, 0.0152], ["N", 0.9996, 0.829, 0.0136], ["N", 0.9948, 0.3298, 0.0141], ["Ga", 0.1657, 0.6667, 0.0581], ["Ga", 0.3334, 0.0002, 0.0578], ["Ga", 0.1662, 0.1667, 0.0581], ["Ga", 0.3322, 0.4998, 0.0585], ["Ga", 0.4997, 0.8327, 0.0582], ["Ga", 0.4991, 0.3322, 0.059], ["Ga", 0.6669, 0.666, 0.0583], ["Ga", 0.834, 0.0004, 0.0584], ["Ga", 0.6663, 0.1661, 0.0581], ["Ga", 0.8335, 0.5007, 0.0586], ["Ga", 0.0002, 0.8323, 0.0579], ["Ga", 0.9994, 0.3329, 0.0581], ["N", 0.0, 0.5, 0.073], ["N", 0.1667, 0.8333, 0.073], ["N", 0.0, 0.0, 0.073], ["N", 0.1667, 0.3333, 0.073], ["N", 0.3333, 0.6667, 0.073], ["N", 0.3333, 0.1667, 0.073], ["N", 0.5, 0.5, 0.073], ["N", 0.6667, 0.8333, 0.073], ["N", 0.5, 0.0, 0.073], ["N", 0.6667, 0.3333, 0.073], ["N", 0.8333, 0.6667, 0.073], ["N", 0.8333, 0.1667, 0.073], ["Ga", 0.0, 0.5, 0.1172], ["Ga", 0.1667, 0.8333, 0.1172], ["Ga", 0.0, 0.0, 0.1172], ["Ga", 0.1667, 0.3333, 0.1172], ["Ga", 0.3333, 0.6667, 0.1172], ["Ga", 0.3333, 0.1667, 0.1172], ["Ga", 0.5, 0.5, 0.1172], ["Ga", 0.6667, 0.8333, 0.1172], ["Ga", 0.5, 0.0, 0.1172], ["Ga", 0.6667, 0.3333, 0.1172], ["Ga", 0.8333, 0.6667, 0.1172], ["Ga", 0.8333, 0.1667, 0.1172], ["N", 0.1667, 0.6667, 0.1316], ["N", 0.3333, 1.0, 0.1316], ["N", 0.1667, 0.1667, 0.1316], ["N", 0.3333, 0.5, 0.1316], ["N", 0.5, 0.8333, 0.1316], ["N", 0.5, 0.3333, 0.1316], ["N", 0.6667, 0.6667, 0.1316], ["N", 0.8333, 1.0, 0.1316], ["N", 0.6667, 0.1667, 0.1316], ["N", 0.8333, 0.5, 0.1316], ["N", 0.0, 0.8333, 0.1316], ["N", 1.0, 0.3333, 0.1316], ["Ga", 0.1667, 0.6667, 0.1758], ["Ga", 0.3333, 1.0, 0.1758], ["Ga", 0.1667, 0.1667, 0.1758], ["Ga", 0.3333, 0.5, 0.1758], ["Ga", 0.5, 0.8333, 0.1758], ["Ga", 0.5, 0.3333, 0.1758], ["Ga", 0.6667, 0.6667, 0.1758], ["Ga", 0.8333, 1.0, 0.1758], ["Ga", 0.6667, 0.1667, 0.1758], ["Ga", 0.8333, 0.5, 0.1758], ["Ga", 0.0, 0.8333, 0.1758], ["Ga", 1.0, 0.3333, 0.1758], ["N", 0.0, 0.5, 0.1902], ["N", 0.1667, 0.8333, 0.1902], ["N", 0.0, 0.0, 0.1902], ["N", 0.1667, 0.3333, 0.1902], ["N", 0.3333, 0.6667, 0.1902], ["N", 0.3333, 0.1667, 0.1902], ["N", 0.5, 0.5, 0.1902], ["N", 0.6667, 0.8333, 0.1902], ["N", 0.5, 0.0, 0.1902], ["N", 0.6667, 0.3333, 0.1902], ["N", 0.8333, 0.6667, 0.1902], ["N", 0.8333, 0.1667, 0.1902], ["Ga", 0.0, 0.5, 0.2344], ["Ga", 0.1667, 0.8333, 0.2344], ["Ga", 0.0, 0.0, 0.2344], ["Ga", 0.1667, 0.3333, 0.2344], ["Ga", 0.3333, 0.6667, 0.2344], ["Ga", 0.3333, 0.1667, 0.2344], ["Ga", 0.5, 0.5, 0.2344], ["Ga", 0.6667, 0.8333, 0.2344], ["Ga", 0.5, 0.0, 0.2344], ["Ga", 0.6667, 0.3333, 0.2344], ["Ga", 0.8333, 0.6667, 0.2344], ["Ga", 0.8333, 0.1667, 0.2344], ["N", 0.1667, 0.6667, 0.2488], ["N", 0.3333, 1.0, 0.2488], ["N", 0.1667, 0.1667, 0.2488], ["N", 0.3333, 0.5, 0.2488], ["N", 0.5, 0.8333, 0.2488], ["N", 0.5, 0.3333, 0.2488], ["N", 0.6667, 0.6667, 0.2488], ["N", 0.8333, 1.0, 0.2488], ["N", 0.6667, 0.1667, 0.2488], ["N", 0.8333, 0.5, 0.2488], ["N", 0.0, 0.8333, 0.2488], ["N", 1.0, 0.3333, 0.2488], ["H", 0.3333, 1.0, 0.2719], ["H", 0.1667, 0.1667, 0.2719], ["H", 0.3333, 0.5, 0.2719], ["H", 0.5, 0.8333, 0.2719], ["H", 0.6667, 0.6667, 0.2719], ["H", 0.6667, 0.1667, 0.2719], ["H", 0.8333, 0.5, 0.2719], ["H", 0.0, 0.8333, 0.2719], ["H", 1.0, 0.3333, 0.2719], ["O", 0.3373, 0.0424, 0.7283], ["O", 0.9199, 0.6049, 0.9001], ["O", 0.5187, 0.8364, 0.7238], ["Ta", 0.333, 0.0281, 0.8582], ["O", 0.2207, 0.7118, 0.8976], ["O", 0.9722, 0.187, 0.9036], ["O", 0.1107, 0.6, 0.7622], ["O", 0.2145, 0.1836, 0.9052], ["O", 0.6972, 0.3626, 0.6757], ["O", 0.1291, 0.5744, 0.8264], ["O", 0.1385, 0.2894, 0.8507], ["Ta", 0.9446, 0.6006, 0.7613], ["O", 0.8926, 0.985, 0.7301], ["N", 0.8096, 0.463, 0.7282], ["Ta", 0.8083, 0.4791, 0.9356], ["O", 0.8522, 0.403, 0.7867], ["Hf", 0.0508, 0.5657, 0.8713], ["Ta", 0.4903, 0.3763, 0.8307], ["O", 0.021, 0.5555, 0.6756], ["O", 0.7057, 0.6867, 0.9019], ["O", 0.8449, 0.658, 0.6743], ["O", 0.1844, 0.1961, 0.7235], ["Ta", 0.9968, 0.3429, 0.9326], ["O", 0.77, 0.9413, 0.9083], ["Ta", 0.7002, 0.5268, 0.6996], ["Ta", 0.3242, 0.8028, 0.9306], ["N", 0.9661, 0.7524, 0.7339], ["O", 0.3023, 0.9779, 0.9002], ["O", 0.3611, 0.4163, 0.8093], ["Ta", 0.3138, 0.349, 0.9355], ["N", 0.966, 0.4786, 0.9576], ["O", 0.6926, 0.6726, 0.7233], ["Ta", 0.0042, 0.8396, 0.8257], ["O", 0.1242, 0.0024, 0.8497], ["O", 0.8001, 0.0854, 0.797], ["Ta", 0.2282, 0.7373, 0.7991], ["O", 0.9306, 0.2467, 0.7333], ["O", 0.3832, 0.4909, 0.9069], ["Ta", 0.7472, 0.893, 0.8215], ["O", 0.315, 0.5702, 0.856], ["Hf", 0.4834, 0.6578, 0.8802], ["O", 0.9928, 0.9271, 0.903], ["Ta", 0.3539, 0.2061, 0.7145], ["O", 0.4579, 0.4562, 0.9618], ["O", 0.4926, 0.815, 0.9115], ["O", 0.4279, 0.5879, 0.7373], ["Ta", 0.4194, 0.9291, 0.7109], ["O", 0.8917, 0.036, 0.8483], ["O", 0.3557, 0.1884, 0.6739], ["O", 0.8911, 0.3823, 0.8587], ["O", 0.3039, 0.1703, 0.9574], ["O", 0.6672, 0.4146, 0.8992], ["Hf", 0.1703, 0.0074, 0.9303], ["O", 0.2297, 0.769, 0.7133], ["O", 0.6758, 0.4141, 0.842], ["Ta", 0.6637, 0.9995, 0.9307], ["O", 0.3597, 0.6361, 0.674], ["O", 0.5138, 0.2956, 0.7931], ["O", 0.856, 0.1872, 0.6778], ["O", 0.1288, 0.8645, 0.6702], ["Ta", 0.0443, 0.1243, 0.8749], ["Hf", 0.7667, 0.2652, 0.7082], ["Ta", 0.8374, 0.8279, 0.7514], ["O", 0.0667, 0.3393, 0.7933], ["O", 0.5515, 0.5435, 0.8554], ["O", 0.8138, 0.1455, 0.9567], ["O", 0.0534, 0.7489, 0.7929], ["O", 0.9718, 0.6802, 0.8485], ["O", 0.5813, 0.1071, 0.7041], ["Ta", 0.6651, 0.3664, 0.7664], ["O", 0.6972, 0.8433, 0.9591], ["Hf", 0.7029, 0.2774, 0.8758], ["O", 0.9428, 0.9033, 0.7884], ["Hf", 0.767, 0.5974, 0.8686], ["N", 0.8115, 0.7691, 0.8367], ["O", 0.5345, 0.351, 0.7309], ["Ta", 0.0143, 0.1652, 0.7001], ["N", 0.1542, 0.3363, 0.956], ["O", 0.6423, 0.0999, 0.9018], ["O", 0.3828, 0.8468, 0.7704], ["O", 0.2026, 0.8616, 0.9553], ["Ta", 0.4749, 0.733, 0.7648], ["Ta", 0.8876, 0.2501, 0.7763], ["O", 0.1379, 0.311, 0.6755], ["O", 0.7576, 0.5611, 0.7786], ["Ta", 0.826, 0.8285, 0.9301], ["O", 0.5927, 0.821, 0.8452], ["O", 0.5236, 0.1151, 0.854], ["O", 0.6615, 0.3614, 0.9611], ["N", 0.5345, 0.5098, 0.678], ["O", 0.9896, 0.0265, 0.6739], ["O", 0.302, 0.6707, 0.9584], ["O", 0.34, 0.6314, 0.7963], ["O", 0.8256, 0.3298, 0.915], ["O", 0.8261, 0.6636, 0.9553], ["N", 0.2705, 0.8764, 0.8299], ["Ta", 0.5112, 0.6637, 0.6965], ["Ta", 0.0558, 0.7193, 0.6967], ["O", 0.9959, 0.9605, 0.9583], ["O", 0.6484, 0.8141, 0.674], ["O", 0.6948, 0.2129, 0.7546], ["O", 0.499, 0.9661, 0.9568], ["O", 0.0975, 0.4551, 0.902], ["Ta", 0.2172, 0.4454, 0.8236], ["O", 0.3656, 0.2228, 0.8516], ["O", 0.4094, 0.9138, 0.6695], ["N", 0.6649, 0.8018, 0.7784]]}, "definitions": "The barrier for holes is the channel's valence edge less the insulator's, and that for electrons is the insulator's conduction edge less the channel's. By our own rule, the glass's valence edge passes over one filled level for every 20 anions, which in oxides usually puts it 0.2 to 0.7 eV under the highest, and with nitrogen can put it further. Its conduction edge passes over up to as many empty levels that are spread over fewer than ten atoms.", "run_times": ["r²SCAN and HSE06 on the channel's crystal (4 atoms): 11 s on 16 vCPUs (Intel Xeon).", "melt, quench and vibrations of the glass with PET-MAD, 6 runs (99 atoms): 874 to 940 s each on 4 vCPUs (Intel Xeon).", "r²SCAN relaxation of the glass in the DFT code, 6 runs (99 atoms): 133 to 1,050 s each on 16 vCPUs (AMD EPYC, Intel Xeon).", "levels of the glass in the DFT code, once with HSE06 and twice with dielectric-dependent PBE0, 6 runs (99 atoms): 275 to 479 s each on 16 vCPUs (AMD EPYC, Intel Xeon).", "melt and quench of the insulator on the channel with PET-MAD, 10 runs (275 atoms): 544 to 1,701 s each on 16 vCPUs (AMD EPYC, Intel Xeon).", "r²SCAN relaxation of the stack in the DFT code, 10 runs (365 atoms): 399 to 1,304 s each on 16 vCPUs (Intel Xeon)."]}